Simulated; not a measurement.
{"formula": "NaMoSiO5", "space_group": "C2/c", "property": "band gap", "method": {"name": "HSE06, without phonons or spin–orbit coupling", "program": "dft", "known_error": "In our one test on a magnet of a 4d or 5d metal HSE06's gap was about 2 eV wider than the measured one, and in 44 magnetic insulators of 3d metals it missed by 0.7 eV on average."}, "notes": ["The least direct gap is taken within one spin.", "HSE06's band edges were sought on its k-mesh, at points where the ground state's bands lie at or near their edges, and where its own levels pointed to a narrower gap. So a place that symmetry doesn't fix is usually taken from those bands, and is only rough.", "An atomic sphere holds only a third to three quarters of a 4d or 5d ion's spin.", "Coordinates of k are in the reciprocal axes of the conventional cell.", "The remaining notes are on the crystal's structure and ground state.", "The gap in r²SCAN+U may be too narrow, but a U on Mo or W can also open a gap in a crystal that is really a metal.", "r²SCAN+U can choose the wrong magnetic order, or give one to a crystal that really has none.", "A U can give moments to a compound with one d electron that really has none, as it does the metal SrVO₃, and VO₂, whose ions really pair."], "caution": "Some of these results are doubtful; see the notes after them.", "values": {"band_gap_eV": 0.79, "gap_type": "indirect", "valence_top_at": "near k = (0.11, 1, −0.45)", "conduction_bottom_at": "Γ", "least_direct_gap_eV": 1.3, "least_direct_gap_at": "Γ", "sizes_of_the_largest_moments_within_atomic_spheres_μB": {"Mo": 0.53}}, "structure": {"cell": {"a": 6.674, "b": 8.674, "c": 7.257, "beta": 114.84}, "sites": [["Na", "4e", 0, 0.331, 0.25], ["Mo", "4a", 0, 0, 0], ["Si", "4e", 0, 0.6836, 0.25], ["O", "4e", 0, 0.0654, 0.25], ["O", "8f", 0.0967, 0.2098, 0.6201], ["O", "8f", 0.1906, 0.432, 0.9006]], "relaxed_in": "r²SCAN+U (U = 2.7 eV on Mo)", "starting_structure": "a calculated one from the Alexandria database"}, "ground_state": {"method": "r²SCAN+U", "program": "dft", "energy_above_hull_meV_per_atom": 44, "band_gap_eV": 0.52, "magnetic_order": "ferromagnetic"}, "notes_on_the_results": {"notes": ["Both edges belong to the majority spin.", "HSE06 can hold up moments and open a false gap in a compound of a 4d or 5d metal that is really a metal, as many ruthenates and molybdates are."]}, "run_times": {"this_property": ["HSE06 single point with band energies, 2 runs (16 atoms, 45 k-points, bands at 8 k-points, spin-polarised): 44 to 50 s each on 16 vCPUs (Intel Xeon).", "PBEsol+U single point, 2 runs (16 atoms, 18 k-points, spin-polarised): 4 to 9 s each on 4 vCPUs.", "PBEsol+U search for the lowest filling of the orbitals (16 atoms, 18 k-points, spin-polarised, light settings): 84 s on 4 vCPUs (Intel Xeon).", "Together these used 32 vCPU-minutes."]}}